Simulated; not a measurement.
{"formula": "PtCu5Zn6", "space_group": "Immm", "property": "electric field gradients and quadrupole couplings", "method": {"name": "r²SCAN", "program": "dft", "known_error": "These runs use's own PAW data, which differ from the ground state's."}, "notes": ["The gradients are for atoms at rest. Vzz is the tensor's principal value of largest size. A coupling is the size of eQVzz/h, for the isotope's tabulated quadrupole moment Q (Stone, IAEA, INDC(NDS)-0833, 2021). A site's number counts its element's sites in the structure's order.", "Spin–orbit coupling is left out, which can move the gradients at and beside Pt. In our tests it moved some heavy elements' by next to nothing, and Bi's in Bi₂Se₃ by over half.", "We haven't compared a gradient at Pt with measurement, so the known error doesn't cover it."], "structure": {"cell": {"a": 3.944, "b": 6.559, "c": 11.874}, "sites": [["Pt", "2a", 0, 0, 0], ["Cu", "2d", 0.5, 0, 0.5], ["Cu", "4i", 0, 0, 0.3294], ["Cu", "4j", 0.5, 0, 0.1676], ["Zn", "4h", 0, 0.2397, 0.5], ["Zn", "8l", 0, 0.2552, 0.1682]], "relaxed_in": "r²SCAN", "starting_structure": "a calculated one from the Alexandria database"}, "values": {"sites": {"Pt": {"Vzz_1e21_V_per_m2": -4.95, "asymmetry": 0.45, "Vzz_axis": "along c"}, "Cu1": {"Vzz_1e21_V_per_m2": 1.22, "asymmetry": 0.24, "isotope": "63Cu", "quadrupole_coupling_size_MHz": 6.51, "highest_NQR_line_MHz": 3.29}, "Cu2": {"Vzz_1e21_V_per_m2": 1.33, "asymmetry": 0.33, "isotope": "63Cu", "quadrupole_coupling_size_MHz": 7.1, "highest_NQR_line_MHz": 3.61}, "Cu3": {"Vzz_1e21_V_per_m2": 2.39, "asymmetry": 0.16, "isotope": "63Cu", "quadrupole_coupling_size_MHz": 12.7, "highest_NQR_line_MHz": 6.39}, "Zn1": {"Vzz_1e21_V_per_m2": 2.39, "asymmetry": 0.37, "isotope": "67Zn", "quadrupole_coupling_size_MHz": 7.05, "highest_NQR_line_MHz": 2.06}, "Zn2": {"Vzz_1e21_V_per_m2": -2.44, "asymmetry": 0.11, "isotope": "67Zn", "quadrupole_coupling_size_MHz": 7.19, "highest_NQR_line_MHz": 2.15}}}, "ground_state": {"method": "r²SCAN", "program": "dft", "energy_above_hull_meV_per_atom": 14, "magnetic_order": "none"}, "notes_on_the_results": {"notes": ["By Löwdin's projections in the DFT code, Pt's d orbitals hold 9.37 electrons, and dxy + dx²−y² − (dxz + dyz)/2 − dz² is +0.01, with z along the axis of Vzz. These counts move charge from anions to cations, so they compare only between sites with like neighbours, and to about 0.03 electron. A positive imbalance makes Vzz more positive, but uneven p orbitals, which aren't counted, often outweigh it.", "The gradient at Pt is what is left of large parts that cancel.", "At Cu1, Cu2, Cu3, Zn1 and Zn2, a coarser mesh of k-points may change the gradient by up to a quarter, or by 0.04 × 10²¹ V/m² where it is small."]}, "run_times": {"this_property": ["r²SCAN single point with electric field gradients (12 atoms, 1,296 k-points): 63 s on 4 vCPUs (Intel Xeon).", "r²SCAN single point with electric field gradients on a coarser k-mesh as a check (12 atoms, 540 k-points): 19 s on 4 vCPUs (Intel Xeon).", "r²SCAN single point (12 atoms, 540 k-points): 54 s on 4 vCPUs (AMD EPYC).", "Together these used 9.1 vCPU-minutes."]}}